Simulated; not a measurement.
{"formula": "MgMoO4", "space_group": "P2/c", "property": "effective masses", "method": {"name": "r²SCAN without spin–orbit coupling or phonons, as the bare bands' conductivity masses, averaged over each edge's carriers at 300 K", "program": "The DFT code and BoltzTraP2 26.3.1", "known_error": "In our tests against HSE06 with spin–orbit coupling, r²SCAN's mean masses were 8% off for the electrons of 12 semiconductors and 13% off for the holes of nine, which were mostly too light."}, "notes": ["A carrier's mass is the harmonic mean over directions.", "The distance to the next band is the least at one k-point, among the states within 0.1 eV of the edge.", "Coordinates of k are in the reciprocal axes of the conventional cell.", "The remaining notes are on the crystal's structure and ground state.", "The gap in r²SCAN is typically 20 to 30% too narrow, by our tests."], "caution": "Some of these results are doubtful; see the notes after them.", "values": {"electron_mass_mₑ": 2.2, "electron_masses_by_direction_mₑ": {"along b": 1.6, "along c": 1.9, "along a": 4.5}, "electron_density_of_states_mass_mₑ": 2.2, "effective_density_of_conduction_states_at_300_K_per_cm3": 7.9e+19, "conduction_bottom_at": "zone-boundary point k = (0, 0.5, 0)", "distance_to_the_next_conduction_band_eV": 0.36, "hole_mass_mₑ": 2.9, "hole_masses_by_direction_mₑ": {"at 23° from c": 1.9, "at 23° from the normal to the bc plane": 3.0, "along b": 5.5}, "hole_density_of_states_mass_mₑ": 4.6, "effective_density_of_valence_states_at_300_K_per_cm3": 2.5e+20, "valence_top_at": "zone-boundary point k = (0.5, 0, 0)", "distance_to_the_next_valence_band_eV": 0.01}, "structure": {"cell": {"a": 4.69, "b": 5.701, "c": 4.884, "beta": 89.97}, "sites": [["Mg", "2e", 0, 0.1768, 0.25], ["Mo", "2f", 0.5, 0.6895, 0.25], ["O", "4g", 0.2438, 0.1217, 0.5975], ["O", "4g", 0.2836, 0.3932, 0.0592]], "relaxed_in": "r²SCAN", "starting_structure": "a calculated one from the Materials Cloud three-dimensional crystals database, as copied in the data set Massive Atomic Diversity"}, "ground_state": {"method": "r²SCAN", "program": "dft", "energy_above_hull_meV_per_atom": 6, "magnetic_order": "none"}, "notes_on_the_results": {"notes": ["HSE06 puts the valence top at zone-boundary point k = (0, 0.5, 0), so the holes' masses may differ from these.", "The remaining notes are on the crystal's structure and ground state.", "The crystal lies 6 meV per atom above another structure of this formula, a measured one (COD 2300504) in space group C2/m."]}, "run_times": {"this_property": ["r²SCAN single point with band energies (12 atoms, 72 k-points, bands at 114 k-points): 20 s on 4 vCPUs (Intel Xeon).", "r²SCAN single point with band energies, 4 runs (12 atoms, 72 k-points): from 5 s (bands at 287 k-points) to 7 s (bands at 259 k-points) on 16 vCPUs, summing to 22 s.", "BoltzTraP2, band interpolation and Boltzmann transport (12 atoms, 5 bands, 624 irreducible k-points): 11 s on 4 vCPUs (AMD EPYC).", "Together these used 7.9 vCPU-minutes."]}}